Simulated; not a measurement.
{"formula": "GeO2", "space_group": "P4_2/mnm", "property": "self-trapping of a carrier as a small polaron", "of": {"carrier": "electron"}, "method": {"name": "r²SCAN supercell at one k-point, searched from several distortions in PBEsol, with the carrier's self-interaction avoided by taking its energy from an orbital of the distorted, neutral cell and its forces from a run with a twentieth of it", "program": "VASP 6.6.1, with our DFT code for the permittivities", "known_error": "In 34 cases in oxides and halides, of which only three were free holes, it agreed with measurement on whether a carrier traps itself."}, "notes": ["A starting distortion around a single atom was calculated for Ge, and for no other element.", "The remaining notes are on the crystal's structure and ground state.", "The gap in r²SCAN is typically 20 to 30% too narrow, by our tests."], "structure": {"cell": {"a": 4.411, "c": 2.87}, "sites": [["Ge", "2a", 0, 0, 0], ["O", "4f", 0.306, 0.306, 0]], "relaxed_in": "r²SCAN", "starting_structure": "a measured one from the Crystallography Open Database"}, "values": {"trapping_energy_eV": 0.0}, "ground_state": {"method": "r²SCAN", "program": "our DFT code", "energy_above_hull_meV_per_atom": 0, "magnetic_order": "none"}, "notes_on_the_results": {"notes": ["The supercell has 96 atoms, and its images lie 10.5 Å apart. In that cell, at one mean-value k-point, away from Γ, VASP relaxed two starting distortions with PBEsol, in which none bound the electron, and then the likeliest of them with r²SCAN. In r²SCAN, at that k-point, the undistorted cell's lowest empty orbital is 55% on Ge and 45% on O, counting only what lies within spheres about the atoms, which would miss much of it if it is s-like.", "No self-trapped electron was found. From the likeliest starting structure it spread too far to count as localised in both functionals, even when the forces that it exerts on the atoms were artificially increased. So the trapping energy is given as 0. A large polaron, wider than the cell, isn't ruled out."]}, "run_times": {"this_property": ["Our DFT code, r²SCAN single point (6 atoms, 160 k-points): 4 s on 4 vCPUs (AMD EPYC).", "Our DFT code, r²SCAN DFPT Γ-point phonons, permittivity and Born charges with their ground state (6 atoms, 250 k-points, 250-point k-mesh for the density and further k-points of its own for the field's response): 24 s on 4 vCPUs (AMD EPYC).", "pydefect, finite-size charge corrections, 2 runs: 2 s each on 4 vCPUs (AMD EPYC)."]}}